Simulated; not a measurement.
{"formula": "MnFe3", "space_group": "I4/mmm", "property": "electric field gradients and quadrupole couplings", "method": {"name": "r²SCAN", "program": "dft", "known_error": "In our tests on 74 crystals, none a known magnet or with a U, 83 quadrupole couplings lay typically 10% from the measured ones, but small ones can be far off, and in four salts with nearly degenerate d orbitals Fe's Mössbauer splittings were mostly 1.6 to 3 times too large."}, "notes": ["The gradients are for atoms at rest. Vzz is the tensor's principal value of largest size. A coupling is the size of eQVzz/h, for the isotope's tabulated quadrupole moment Q (Stone, IAEA, INDC(NDS)-0833, 2021). A site's number counts its element's sites in the structure's order.", "The gradients are those of the magnetic state, whose order, uneven filling of the orbitals or slight distortion can give a site a gradient or an asymmetry that the structure's symmetry forbids. Where it makes a site's atoms differ, the largest is given. An NQR line leaves out the hyperfine field of that order, which would split it.", "The remaining notes are on the crystal's structure and ground state.", "r²SCAN puts the magnetic metals Cr, Fe and Co too low in energy beside many of their compounds, so one that has been made can seem unstable, most of all where that element is among its competing phases.", "r²SCAN can give a metal moments that are too large, or that the real one lacks, and can choose the wrong order."], "caution": "Some of these results are doubtful; see the notes after them.", "values": {"sites": {"Mn": {"Vzz_1e21_V_per_m2": -0.52, "asymmetry": 0.0, "Vzz_axis": "along c", "isotope": "55Mn", "quadrupole_coupling_size_MHz": 4.12, "highest_NQR_line_MHz": 1.24}, "Fe1": {"Vzz_1e21_V_per_m2": -2.16, "asymmetry": 0.09}, "Fe2": {"Vzz_1e21_V_per_m2": 0.46, "asymmetry": 0.0}, "Fe3": {"Vzz_1e21_V_per_m2": 0.15, "asymmetry": 0.0}}}, "structure": {"cell": {"a": 4.118, "c": 11.878}, "sites": [["Mn", "4e", 0, 0, 0.1249], ["Fe", "4c", 0, 0.5, 0], ["Fe", "4d", 0, 0.5, 0.25], ["Fe", "4e", 0, 0, 0.3729]], "relaxed_in": "r²SCAN", "starting_structure": "a calculated one from the Alexandria database"}, "ground_state": {"method": "r²SCAN", "program": "dft", "energy_above_hull_meV_per_atom": 121, "magnetic_order": "ferromagnetic"}, "notes_on_the_results": {"notes": ["By Löwdin's projections, Mn's d orbitals hold 5.78 electrons, and dxy + dx²−y² − (dxz + dyz)/2 − dz² is −0.03, with z along the axis of Vzz. These counts move charge from anions to cations, so they compare only between sites with like neighbours, and to about 0.03 electron. A positive imbalance makes Vzz more positive, but uneven p orbitals, which aren't counted, often outweigh it.", "At Fe1, Fe2 and Fe3, a coarser mesh of k-points may change the gradient by up to a quarter, or by 0.04 × 10²¹ V/m² where it is small.", "The remaining notes are on the crystal's structure and ground state.", "The crystal's relaxation moved far from the starting structure.", "Another structure of this formula, one from the Materials Project in space group P4/mmm, lies 42 meV per atom below the crystal."]}, "run_times": {"this_property": ["r²SCAN single point with electric field gradients, 2 runs (8 atoms, spin-polarised): 35 s (1,944 k-points) and 97 s (4,000 k-points) on 16 vCPUs (AMD EPYC).", "r²SCAN single point (8 atoms, 864 k-points, spin-polarised): 90 s on 4 vCPUs (AMD EPYC).", "Together these used 41 vCPU-minutes."]}}